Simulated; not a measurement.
{"material": "Sc₃CoC₄ on CdZnTe₂(110)", "family": "metallic compounds on III–V and II–VI semiconductors", "design": {"semiconductor": "CdZnTe2", "face": "(110)", "contact": "Sc3CoC4"}, "name": "Sc₃CoC₄ on CdZnTe₂(110)", "semiconductor": "CdZnTe2", "semiconductor_face": "(110)", "contact": "Sc3CoC4", "contact_structure": "relaxed from COD 4109719", "contact_space_group": "Immm", "spin": "none, so any magnetic order is left out", "terminating_element": null, "segregated_element": null, "method": "Periodic cells of alternating semiconductor and contact, each with two interfaces and its own orientation of the contact, which takes the strain. The learned potential PET-MAD chose each cell's endings and arrangement. Our DFT code then relaxed all but the semiconductor's middle in r²SCAN (PAW, 480 eV). A barrier joins r²SCAN's Fermi level to the bulk's HSE06 band edges through the electrostatic potential in that middle, with spin–orbit coupling in the valence edge. It and the interface energy are means of the cell's two interfaces. The interface energy is against the bulk semiconductor and the strained contact, whose strain energy is the learned potential's, at the chemical potentials given, and against the pure element for any added atoms. A relaxation has settled once its forces are under 0.12 eV/Å and the next step promises under 0.03 eV, or once they are under 0.35 eV/Å and two steps have gained under 0.03 eV.", "check_against_measurements": {"summary": "This method failed its comparison with measurements on such contacts. Against 47 published barriers of cleanly laid contacts on III–V crystals, nearly all pure metals and two on an antimony-covered face, it was 0.30 eV off (root mean square), and 0.19 eV too low on average. The difference between two contacts on one crystal was 0.22 eV off, which is worse than the 0.17 eV of predicting none, though the difference between two semiconductors under one metal did beat that. These compounds, the ordered alloys and interface energies are unchecked. So these values are this method's, and aren't known to be a real contact's.", "properties": {}}, "notes": ["a negative interface energy may mean that the two crystals gain by reacting, or may come from a free chemical potential's being put in the middle of its range. The barrier is that of the arrangements found, and another search could give a different one", "every interface is clean and at 0 K; the search lets the outer 3 to 4 Å of each crystal mix, which for a reactive metal can take up most or all of the contact, as that may be only 11 Å thick", "the search is short and can miss the lowest arrangement, and the barriers have no image lowering or band bending", "the k-mesh is shifted to leave out the zone's centre, so states at a band's very edge aren't sampled; a negative barrier means that the Fermi level lies in the band, and its size is rough", "VASP supplied the band edges' small steps from the k-mesh to the true extrema, and the spin–orbit shift", "CdZnTe₂ is an ordered crystal, which stands for the alloy with equal parts", "a parent compound's calculated gap is 0.2 to 0.4 eV too narrow, so this crystal's is probably narrower than the real alloy's", "the comparison with measurements above has no II–VI crystal; in a separate one, electron barriers on ZnS, ZnTe and CdTe were nearly 0.4 eV too low"], "caution": "Some of these results are doubtful; see the notes after them.", "electron_barrier_eV": 0.03, "hole_barrier_eV": 1.45, "hse06_band_gap_eV": 1.48, "interface_energy_J_per_m2": -0.04, "values_are": "means over the cells", "cells_without_a_result": 0, "barrier_standard_error_eV": 0.18, "barrier_standard_error_is": "from these cells' scatter", "chemical_potentials_against_the_elements_eV": {"Cd": -0.74, "Zn": -0.74, "Te": -0.37, "Sc": -0.54, "Co": -1.63, "C": -0.41}, "cells": [{"contact_face": "(101)", "contact_strains_percent": [3.5, 2.9], "area_angstrom2": 114.0, "formula": "C64Cd21Co16Sc60Te48Zn21", "electron_barrier_eV": -0.15, "hole_barrier_eV": 1.63, "interface_energy_J_per_m2": -0.08, "rough_electron_barriers_at_the_semiconductors_upper_and_lower_faces_from_the_field_in_its_middle_eV": [-0.07, -0.23], "k_mesh": [4, 2, 1], "largest_force_eV_per_angstrom": 0.034, "relaxation_settled": true, "thickest_mixed_layer_angstrom": 0.0, "contact_atoms": 140, "contact_atoms_over_3.6_angstrom_from_the_semiconductors": 115, "structure_from_the_learned_potential": {"lattice_angstrom": [[8.936, 0.0, 0.0], [0.0, 12.753, 0.0], [4.478, -2.54, 40.239]], "species": ["Sc", "Sc", "Sc", "Sc", "C", "C", "C", "C", "C", "C", "C", "C", "Co", "Co", "Co", "Co", "C", "C", "C", "C", "C", "C", "C", "C", "Sc", "Sc", "Sc", "Sc", "Sc", "Sc", "Sc", "Sc", "Sc", "Sc", "Sc", "Sc", "Zn", "Te", "Te", "Te", "Te", "Te", "Te", "Te", "Te", "Cd", "Cd", "Cd", "Cd", "Zn", "Te", "Zn", "Te", "Zn", "Te", "Zn", "Te", "Te", "Cd", "Te", "Cd", "Te", "Cd", "Te", "Cd", "Zn", "Te", "Zn", "Te", "Zn", "Te", "Zn", "Te", "Te", "Cd", "Te", "Cd", "Te", "Cd", "Te", "Cd", "Zn", "Te", "Zn", "Te", "Zn", "Te", "Zn", "Te", "Te", "Cd", "Te", "Cd", "Te", "Cd", "Te", "Cd", "Zn", "Te", "Zn", "Te", "Zn", "Te", "Zn", "Te", "Te", "Cd", "Te", "Cd", "Te", "Cd", "Te", "Cd", "Zn", "Zn", "Zn", "Zn", "Te", "Te", "Cd", "Te", "Te", "Te", "Te", "Te", "Te", "Sc", "Sc", "Sc", "Sc", "Sc", "Sc", "Sc", "Sc", "Sc", "Sc", "Sc", "Sc", "C", "C", "C", "C", "C", "C", "C", "C", "Co", "Co", "Co", "Co", "C", "C", "C", "C", "C", "C", "C", "C", "Sc", "Sc", "Sc", "Sc", "Sc", "Sc", "Sc", "Sc", "Sc", "Sc", "Sc", "Sc", "C", "C", "C", "C", "C", "C", "C", "C", "Co", "Co", "Co", "Co", "C", "C", "C", "C", "C", "C", "C", "C", "Sc", "Sc", "Sc", "Sc", "Sc", "Sc", "Sc", "Sc", "Sc", "Sc", "Sc", "Sc", "C", "C", "C", "C", "C", "C", "C", "C", "Co", "Co", "Co", "Co", "C", "C", "C", "C", "C", "C", "C", "C", "Sc", "Sc", "Sc", "Sc", "Sc", "Sc", "Sc", "Sc"], "cartesian_positions_angstrom": [[4.419, 3.151, -16.429], [8.888, 3.139, -16.429], [6.654, 9.517, -16.278], [2.188, 9.517, -16.277], [5.164, 0.917, -15.87], [8.136, 0.909, -15.873], [3.669, 0.912, -15.876], [0.697, 0.914, -15.866], [7.41, 7.328, -15.66], [1.425, 7.326, -15.658], [5.895, 7.328, -15.649], [2.94, 7.329, -15.642], [2.186, 12.224, -15.418], [6.657, 12.224, -15.417], [4.419, 5.843, -15.255], [8.887, 5.832, -15.265], [5.869, 4.339, -14.892], [2.966, 4.341, -14.886], [7.438, 4.334, -14.874], [1.398, 4.332, -14.875], [5.178, 10.844, -14.742], [0.709, 10.842, -14.728], [3.662, 10.842, -14.745], [8.131, 10.839, -14.732], [6.649, 2.19, -14.796], [2.192, 2.189, -14.793], [8.888, 8.584, -14.336], [4.42, 8.587, -14.329], [6.688, 6.174, -13.86], [2.148, 6.171, -13.853], [4.421, 0.144, -13.896], [8.888, 0.146, -13.889], [8.886, 3.86, -13.233], [4.421, 3.911, -13.222], [6.645, 10.91, -13.117], [2.2, 10.914, -13.117], [4.432, 6.541, -12.148], [6.654, 1.475, -12.117], [2.211, 1.467, -12.116], [2.185, 8.284, -12.034], [6.68, 8.278, -12.034], [-0.001, 5.056, -10.378], [4.462, 11.473, -10.258], [-0.008, 11.471, -10.268], [4.464, 4.89, -9.988], [2.119, 3.287, -9.822], [6.819, 3.288, -9.826], [2.233, 9.884, -9.59], [6.701, 9.881, -9.59], [-0.003, -0.024, -7.826], [6.709, 7.795, -7.799], [-0.005, 6.321, -7.84], [6.709, 1.432, -7.794], [4.466, -0.007, -7.832], [2.214, 7.798, -7.8], [4.462, 6.388, -7.736], [2.219, 1.43, -7.792], [0.0, 11.288, -5.585], [6.702, 9.564, -5.585], [0.0, 4.912, -5.585], [6.702, 3.188, -5.585], [4.468, 11.288, -5.585], [2.234, 9.564, -5.585], [4.468, 4.912, -5.585], [2.234, 3.188, -5.585], [0.0, 0.0, -3.351], [6.702, 7.841, -3.351], [0.0, 6.376, -3.351], [6.702, 1.464, -3.351], [4.468, 0.0, -3.351], [2.234, 7.841, -3.351], [4.468, 6.376, -3.351], [2.234, 1.464, -3.351], [0.0, 11.288, -1.117], [6.702, 9.564, -1.117], [0.0, 4.912, -1.117], [6.702, 3.188, -1.117], [4.468, 11.288, -1.117], [2.234, 9.564, -1.117], [4.468, 4.912, -1.117], [2.234, 3.188, -1.117], [0.0, 0.0, 1.117], [6.702, 7.841, 1.117], [0.0, 6.376, 1.117], [6.702, 1.464, 1.117], [4.468, 0.0, 1.117], [2.234, 7.841, 1.117], [4.468, 6.376, 1.117], [2.234, 1.464, 1.117], [0.0, 11.288, 3.351], [6.702, 9.564, 3.351], [0.0, 4.912, 3.351], [6.702, 3.188, 3.351], [4.468, 11.288, 3.351], [2.234, 9.564, 3.351], [4.468, 4.912, 3.351], [2.234, 3.188, 3.351], [0.0, 0.0, 5.585], [6.702, 7.841, 5.585], [0.0, 6.376, 5.585], [6.702, 1.464, 5.585], [4.468, 0.0, 5.585], [2.234, 7.841, 5.585], [4.468, 6.376, 5.585], [2.234, 1.464, 5.585], [-0.006, 11.159, 7.772], [6.711, 9.352, 7.98], [0.118, 4.823, 7.67], [6.701, 3.223, 7.709], [4.486, 11.156, 7.769], [2.242, 9.37, 7.945], [4.356, 4.826, 7.674], [2.239, 2.968, 7.972], [4.457, 6.223, 9.852], [0.055, 6.228, 9.845], [4.297, 12.376, 10.015], [0.173, 12.374, 10.024], [2.254, 7.651, 10.295], [6.72, 7.592, 10.304], [6.727, 3.432, 10.343], [2.234, 1.232, 10.586], [6.697, 0.622, 11.03], [0.104, 10.52, 11.933], [0.152, 4.306, 11.88], [4.336, 10.532, 11.938], [4.364, 4.302, 11.896], [4.452, 1.725, 13.055], [8.871, 1.735, 13.058], [2.2, 8.676, 13.136], [6.662, 8.696, 13.136], [2.187, 12.427, 13.752], [6.657, 12.43, 13.813], [8.884, 6.385, 13.755], [4.424, 6.388, 13.76], [2.196, 4.003, 14.252], [6.653, 4.027, 14.253], [8.886, 10.392, 14.682], [4.436, 10.393, 14.687], [1.446, 1.734, 14.664], [2.943, 1.735, 14.67], [5.913, 1.756, 14.701], [7.411, 1.76, 14.712], [8.116, 8.223, 14.801], [5.202, 8.223, 14.806], [0.73, 8.222, 14.816], [3.651, 8.225, 14.819], [2.189, 6.736, 15.17], [6.657, 6.743, 15.171], [8.896, 0.338, 15.283], [4.427, 0.34, 15.289], [0.716, 5.249, 15.554], [5.183, 5.252, 15.558], [8.131, 5.249, 15.555], [3.663, 5.248, 15.558], [2.936, 11.663, 15.746], [1.441, 11.664, 15.75], [7.406, 11.662, 15.794], [5.91, 11.664, 15.8], [8.89, 3.063, 16.195], [4.429, 3.061, 16.197], [2.192, 9.428, 16.328], [6.662, 9.428, 16.337], [8.894, 7.212, 16.83], [2.192, 0.892, 16.825], [4.425, 7.213, 16.832], [6.663, 0.894, 16.845], [6.662, 5.027, 17.436], [8.898, 11.42, 17.581], [2.194, 5.023, 17.432], [4.423, 11.42, 17.582], [8.168, 9.161, 18.088], [1.456, 2.824, 18.01], [3.698, 9.162, 18.087], [5.923, 2.829, 18.014], [7.392, 2.831, 18.018], [0.681, 9.163, 18.09], [2.924, 2.825, 18.012], [5.147, 9.163, 18.089], [8.898, 1.367, 18.442], [2.192, 7.701, 18.48], [4.423, 1.364, 18.436], [6.66, 7.701, 18.48], [8.16, 6.246, 18.865], [1.469, -0.096, 18.895], [3.691, 6.245, 18.866], [5.936, -0.101, 18.902], [7.378, -0.102, 18.907], [0.69, 6.247, 18.868], [2.91, -0.097, 18.899], [5.156, 6.246, 18.87], [8.897, 4.05, 19.451], [2.194, 10.385, 19.474], [4.429, 4.048, 19.453], [6.661, 10.385, 19.475], [8.896, 8.15, 20.111], [2.198, 1.868, 20.054], [4.428, 8.151, 20.109], [6.657, 1.868, 20.055], [6.663, 5.986, 20.705], [8.896, 12.393, 20.673], [2.194, 5.986, 20.704], [4.427, 12.396, 20.674], [8.174, 10.126, 21.252], [1.46, 3.782, 21.286], [3.706, 10.127, 21.253], [5.93, 3.784, 21.287], [7.389, 3.784, 21.288], [0.676, 10.128, 21.252], [2.919, 3.785, 21.287], [5.143, 10.129, 21.254], [8.894, 2.329, 21.645], [2.196, 8.674, 21.723], [4.427, 2.338, 21.674], [6.662, 8.674, 21.723], [8.157, 7.201, 22.143], [1.461, 0.87, 22.061], [3.689, 7.205, 22.141], [5.932, 0.869, 22.066], [7.386, 0.87, 22.066], [0.695, 7.202, 22.144], [2.916, 0.869, 22.071], [5.163, 7.206, 22.143], [8.898, 5.006, 22.726], [2.195, 11.364, 22.559], [4.431, 5.012, 22.721], [6.663, 11.365, 22.559], [8.898, 9.126, 23.331], [2.188, 2.804, 23.33], [4.43, 9.124, 23.334], [6.668, 2.804, 23.332]]}, "structure_relaxed_in_r2scan": {"lattice_angstrom": [[8.936, 0.0, 0.0], [0.0, 12.753, 0.0], [4.469, -2.483, 40.433]], "species": ["Sc", "Sc", "Sc", "Sc", "C", "C", "C", "C", "C", "C", "C", "C", "Co", "Co", "Co", "Co", "C", "C", "C", "C", "C", "C", "C", "C", "Sc", "Sc", "Sc", "Sc", "Sc", "Sc", "Sc", "Sc", "Sc", "Sc", "Sc", "Sc", "Zn", "Te", "Te", "Te", "Te", "Te", "Te", "Te", "Te", "Cd", "Cd", "Cd", "Cd", "Zn", "Te", "Zn", "Te", "Zn", "Te", "Zn", "Te", "Te", "Cd", "Te", "Cd", "Te", "Cd", "Te", "Cd", "Zn", "Te", "Zn", "Te", "Zn", "Te", "Zn", "Te", "Te", "Cd", "Te", "Cd", "Te", "Cd", "Te", "Cd", "Zn", "Te", "Zn", "Te", "Zn", "Te", "Zn", "Te", "Te", "Cd", "Te", "Cd", "Te", "Cd", "Te", "Cd", "Zn", "Te", "Zn", "Te", "Zn", "Te", "Zn", "Te", "Te", "Cd", "Te", "Cd", "Te", "Cd", "Te", "Cd", "Zn", "Zn", "Zn", "Zn", "Te", "Te", "Cd", "Te", "Te", "Te", "Te", "Te", "Te", "Sc", "Sc", "Sc", "Sc", "Sc", "Sc", "Sc", "Sc", "Sc", "Sc", "Sc", "Sc", "C", "C", "C", "C", "C", "C", "C", "C", "Co", "Co", "Co", "Co", "C", "C", "C", "C", "C", "C", "C", "C", "Sc", "Sc", "Sc", "Sc", "Sc", "Sc", "Sc", "Sc", "Sc", "Sc", "Sc", "Sc", "C", "C", "C", "C", "C", "C", "C", "C", "Co", "Co", "Co", "Co", "C", "C", "C", "C", "C", "C", "C", "C", "Sc", "Sc", "Sc", "Sc", "Sc", "Sc", "Sc", "Sc", "Sc", "Sc", "Sc", "Sc", "C", "C", "C", "C", "C", "C", "C", "C", "Co", "Co", "Co", "Co", "C", "C", "C", "C", "C", "C", "C", "C", "Sc", "Sc", "Sc", "Sc", "Sc", "Sc", "Sc", "Sc"], "cartesian_positions_angstrom": [[4.432, 3.16, -16.555], [8.899, 3.152, -16.546], [6.664, 9.527, -16.433], [2.198, 9.528, -16.434], [5.171, 0.912, -15.941], [8.162, 0.899, -15.969], [3.692, 0.912, -15.941], [0.701, 0.9, -15.968], [7.409, 7.315, -15.782], [1.454, 7.314, -15.78], [5.924, 7.328, -15.77], [2.938, 7.326, -15.77], [2.196, 12.255, -15.486], [6.667, 12.254, -15.488], [4.431, 5.841, -15.478], [8.899, 5.863, -15.308], [5.894, 4.364, -15.062], [2.97, 4.362, -15.06], [7.416, 4.364, -15.03], [1.447, 4.362, -15.028], [5.171, 10.85, -14.87], [0.701, 10.86, -14.867], [3.692, 10.851, -14.87], [8.162, 10.861, -14.863], [6.683, 2.2, -14.853], [2.181, 2.199, -14.853], [8.899, 8.573, -14.414], [4.431, 8.569, -14.41], [6.627, 6.156, -13.96], [2.236, 6.152, -13.957], [4.433, 0.12, -13.976], [8.899, 0.156, -13.979], [8.899, 3.966, -13.378], [4.431, 3.92, -13.364], [6.663, 10.934, -13.262], [2.198, 10.936, -13.264], [4.428, 6.372, -12.147], [6.642, 1.463, -12.172], [2.241, 1.464, -12.172], [2.16, 8.324, -12.17], [6.703, 8.322, -12.169], [-0.008, 5.033, -10.348], [4.458, 11.436, -10.226], [-0.009, 11.445, -10.233], [4.462, 4.843, -9.889], [2.118, 3.264, -9.907], [6.804, 3.261, -9.908], [2.224, 9.821, -9.706], [6.695, 9.821, -9.706], [-0.004, -0.026, -7.868], [6.716, 7.809, -7.794], [-0.006, 6.304, -7.896], [6.713, 1.44, -7.782], [4.464, -0.0, -7.881], [2.209, 7.808, -7.794], [4.462, 6.4, -7.756], [2.215, 1.441, -7.782], [0.0, 11.288, -5.585], [6.702, 9.564, -5.585], [0.0, 4.912, -5.585], [6.702, 3.188, -5.585], [4.468, 11.288, -5.585], [2.234, 9.564, -5.585], [4.468, 4.912, -5.585], [2.234, 3.188, -5.585], [0.0, 0.0, -3.351], [6.702, 7.841, -3.351], [0.0, 6.376, -3.351], [6.702, 1.464, -3.351], [4.468, 0.0, -3.351], [2.234, 7.841, -3.351], [4.468, 6.376, -3.351], [2.234, 1.464, -3.351], [0.0, 11.288, -1.117], [6.702, 9.564, -1.117], [0.0, 4.912, -1.117], [6.702, 3.188, -1.117], [4.468, 11.288, -1.117], [2.234, 9.564, -1.117], [4.468, 4.912, -1.117], [2.234, 3.188, -1.117], [0.0, 0.0, 1.117], [6.702, 7.841, 1.117], [0.0, 6.376, 1.117], [6.702, 1.464, 1.117], [4.468, 0.0, 1.117], [2.234, 7.841, 1.117], [4.468, 6.376, 1.117], [2.234, 1.464, 1.117], [0.0, 11.288, 3.351], [6.702, 9.564, 3.351], [0.0, 4.912, 3.351], [6.702, 3.188, 3.351], [4.468, 11.288, 3.351], [2.234, 9.564, 3.351], [4.468, 4.912, 3.351], [2.234, 3.188, 3.351], [0.0, 0.0, 5.585], [6.702, 7.841, 5.585], [0.0, 6.376, 5.585], [6.702, 1.464, 5.585], [4.468, 0.0, 5.585], [2.234, 7.841, 5.585], [4.468, 6.376, 5.585], [2.234, 1.464, 5.585], [-0.014, 11.139, 7.758], [6.695, 9.351, 8.02], [0.084, 4.802, 7.622], [6.692, 3.174, 7.79], [4.467, 11.137, 7.756], [2.226, 9.36, 7.986], [4.364, 4.803, 7.622], [2.224, 2.978, 8.007], [4.435, 6.169, 9.828], [0.005, 6.166, 9.829], [4.275, 12.341, 10.054], [0.159, 12.345, 10.057], [2.218, 7.562, 10.269], [6.688, 7.552, 10.294], [6.682, 3.295, 10.407], [2.22, 1.232, 10.467], [6.682, 0.528, 11.058], [0.158, 10.444, 11.892], [0.069, 4.272, 11.888], [4.263, 10.441, 11.89], [4.358, 4.274, 11.888], [4.474, 1.678, 13.072], [8.86, 1.68, 13.079], [2.203, 8.617, 13.137], [6.669, 8.708, 13.156], [2.197, 12.438, 13.731], [6.67, 12.352, 13.816], [8.89, 6.398, 13.751], [4.446, 6.399, 13.753], [2.202, 4.009, 14.228], [6.665, 4.021, 14.232], [8.88, 10.405, 14.64], [4.457, 10.405, 14.64], [1.464, 1.733, 14.676], [2.94, 1.734, 14.679], [5.934, 1.742, 14.732], [7.396, 1.743, 14.732], [8.152, 8.212, 14.816], [5.185, 8.213, 14.815], [0.725, 8.215, 14.844], [3.676, 8.216, 14.846], [2.2, 6.726, 15.083], [6.668, 6.73, 15.095], [8.898, 0.33, 15.25], [4.437, 0.326, 15.229], [0.714, 5.261, 15.56], [5.182, 5.261, 15.563], [8.153, 5.261, 15.56], [3.687, 5.261, 15.561], [2.941, 11.679, 15.725], [1.462, 11.678, 15.724], [7.408, 11.681, 15.815], [5.922, 11.684, 15.816], [8.899, 3.062, 16.234], [4.435, 3.06, 16.239], [2.2, 9.422, 16.337], [6.667, 9.443, 16.334], [8.9, 7.247, 16.866], [2.21, 0.91, 16.855], [4.435, 7.247, 16.866], [6.657, 0.901, 16.883], [6.668, 5.054, 17.457], [8.903, 11.424, 17.581], [2.198, 5.05, 17.452], [4.431, 11.427, 17.584], [8.169, 9.172, 18.116], [1.454, 2.831, 18.037], [3.701, 9.172, 18.11], [5.931, 2.839, 18.042], [7.41, 2.838, 18.046], [0.698, 9.171, 18.11], [2.938, 2.833, 18.033], [5.164, 9.173, 18.116], [8.902, 1.374, 18.451], [2.199, 7.729, 18.511], [4.431, 1.388, 18.498], [6.667, 7.728, 18.511], [8.165, 6.278, 18.884], [1.474, -0.061, 18.908], [3.694, 6.279, 18.88], [5.948, -0.068, 18.921], [7.392, -0.063, 18.922], [0.703, 6.278, 18.882], [2.918, -0.066, 18.907], [5.168, 6.279, 18.882], [8.901, 4.086, 19.491], [2.198, 10.42, 19.518], [4.432, 4.088, 19.486], [6.667, 10.419, 19.516], [8.901, 8.192, 20.14], [2.182, 1.912, 20.091], [4.432, 8.191, 20.141], [6.683, 1.91, 20.098], [6.666, 6.031, 20.74], [8.9, 12.442, 20.711], [2.199, 6.03, 20.74], [4.433, 12.437, 20.71], [8.179, 10.174, 21.324], [1.466, 3.833, 21.342], [3.712, 10.172, 21.318], [5.931, 3.834, 21.344], [7.399, 3.834, 21.342], [0.685, 10.174, 21.322], [2.934, 3.833, 21.342], [5.154, 10.172, 21.32], [8.902, 2.397, 21.754], [2.198, 8.736, 21.772], [4.431, 2.376, 21.69], [6.667, 8.737, 21.772], [8.155, 7.28, 22.197], [1.467, 0.928, 22.107], [3.688, 7.274, 22.195], [5.933, 0.927, 22.118], [7.399, 0.927, 22.111], [0.709, 7.279, 22.197], [2.931, 0.928, 22.114], [5.177, 7.274, 22.196], [8.9, 5.065, 22.771], [2.2, 11.435, 22.649], [4.432, 5.066, 22.771], [6.665, 11.435, 22.648], [8.9, 9.19, 23.368], [2.226, 2.842, 23.357], [4.432, 9.188, 23.364], [6.639, 2.84, 23.358]]}}, {"contact_face": "(001)", "contact_strains_percent": [0.6, -4.4], "area_angstrom2": 114.0, "formula": "C64Cd22Co16Sc64Te50Zn23", "electron_barrier_eV": 0.2, "hole_barrier_eV": 1.27, "interface_energy_J_per_m2": 0.01, "rough_electron_barriers_at_the_semiconductors_upper_and_lower_faces_from_the_field_in_its_middle_eV": [0.34, 0.07], "depth_of_the_deepest_atom_whose_bonding_differs_from_the_bulks_angstrom": 4.4, "k_mesh": [4, 2, 1], "largest_force_eV_per_angstrom": 0.083, "relaxation_settled": true, "thickest_mixed_layer_angstrom": 0.0, "contact_atoms": 144, "contact_atoms_over_3.6_angstrom_from_the_semiconductors": 112, "structure_from_the_learned_potential": {"lattice_angstrom": [[-8.936, 0.0, 0.0], [-4.468, -12.753, 0.0], [5.056, 0.738, 41.105]], "species": ["C", "C", "C", "C", "C", "C", "C", "C", "C", "C", "C", "C", "C", "C", "C", "C", "Sc", "Sc", "Sc", "Sc", "Sc", "Sc", "Sc", "Sc", "Sc", "Sc", "Sc", "Sc", "Sc", "Sc", "Sc", "Sc", "Te", "Zn", "Zn", "Zn", "Te", "Te", "Te", "Te", "Te", "Te", "Te", "Te", "Cd", "Cd", "Cd", "Cd", "Zn", "Te", "Zn", "Te", "Zn", "Te", "Zn", "Te", "Te", "Cd", "Te", "Cd", "Te", "Cd", "Te", "Cd", "Zn", "Te", "Zn", "Te", "Zn", "Te", "Zn", "Te", "Te", "Cd", "Te", "Cd", "Te", "Cd", "Te", "Cd", "Zn", "Te", "Zn", "Te", "Zn", "Te", "Zn", "Te", "Te", "Cd", "Te", "Cd", "Te", "Cd", "Te", "Cd", "Zn", "Te", "Zn", "Te", "Zn", "Te", "Zn", "Te", "Te", "Cd", "Te", "Cd", "Te", "Cd", "Te", "Cd", "Zn", "Zn", "Zn", "Te", "Te", "Te", "Te", "Cd", "Cd", "Te", "Te", "Te", "Te", "Zn", "Te", "Sc", "Sc", "Sc", "Sc", "Sc", "Sc", "Sc", "Sc", "Sc", "Sc", "Sc", "Sc", "Sc", "Sc", "Sc", "Sc", "C", "C", "C", "C", "C", "C", "C", "C", "C", "C", "C", "C", "C", "C", "C", "C", "Co", "Co", "Co", "Co", "Co", "Co", "Co", "Co", "Sc", "Sc", "Sc", "Sc", "Sc", "Sc", "Sc", "Sc", "C", "C", "C", "C", "C", "C", "C", "C", "C", "C", "C", "C", "C", "C", "C", "C", "Sc", "Sc", "Sc", "Sc", "Sc", "Sc", "Sc", "Sc", "Sc", "Sc", "Sc", "Sc", "Sc", "Sc", "Sc", "Sc", "C", "C", "C", "C", "C", "C", "C", "C", "C", "C", "C", "C", "C", "C", "C", "C", "Co", "Co", "Co", "Co", "Co", "Co", "Co", "Co", "Sc", "Sc", "Sc", "Sc", "Sc", "Sc", "Sc", "Sc"], "cartesian_positions_angstrom": [[-10.976, -9.43, -16.014], [-3.165, -6.24, -15.958], [-12.297, -10.017, -16.011], [-4.458, -6.863, -15.967], [-9.509, -5.245, -15.988], [-8.185, -4.675, -15.996], [-8.385, -8.472, -15.97], [-6.724, -0.478, -16.009], [-4.275, -3.079, -15.981], [-5.594, -3.663, -15.991], [-5.975, -11.031, -15.974], [-7.286, -11.618, -15.978], [-7.098, -7.84, -15.959], [-9.883, -12.624, -15.988], [-1.684, -2.076, -15.957], [-9.338, -1.43, -15.964], [-7.474, -2.568, -15.417], [-6.318, -5.777, -15.368], [-9.142, -10.538, -15.33], [-13.045, -12.095, -15.372], [-2.414, -4.149, -15.31], [-5.227, -8.93, -15.325], [-10.226, -7.332, -15.267], [-3.552, -0.961, -15.272], [-3.794, -6.621, -13.672], [-11.631, -9.657, -13.814], [-8.798, -4.969, -13.76], [-7.747, -8.222, -13.666], [-4.944, -3.401, -13.76], [-6.634, -11.286, -13.698], [-10.608, -12.966, -13.771], [-9.973, -1.673, -13.676], [-7.455, -2.584, -12.611], [-10.174, -7.32, -12.445], [-3.628, -0.932, -12.546], [-5.222, -9.009, -12.528], [-6.316, -5.888, -12.512], [-9.245, -10.718, -12.454], [-2.377, -4.205, -12.426], [-13.028, -11.838, -12.5], [-4.57, -1.351, -9.998], [-8.764, -7.636, -10.091], [-9.237, -1.393, -9.777], [-4.012, -7.77, -10.364], [-10.83, -9.494, -9.788], [-6.743, -9.69, -10.516], [-2.44, -3.089, -9.578], [-6.916, -2.841, -9.561], [-8.885, -6.356, -7.765], [-11.217, -11.339, -7.796], [-4.46, -6.567, -7.923], [-6.774, -11.07, -7.978], [-4.431, 0.096, -7.743], [-6.625, -4.981, -7.836], [-9.124, 0.11, -7.69], [-2.268, -5.071, -7.728], [-8.936, -7.841, -5.585], [-11.169, -9.564, -5.585], [-4.468, -7.841, -5.585], [-6.702, -9.564, -5.585], [-4.468, -1.464, -5.585], [-6.702, -3.188, -5.585], [-8.936, -1.464, -5.585], [-2.234, -3.188, -5.585], [-8.936, -6.376, -3.351], [-11.169, -11.288, -3.351], [-4.468, -6.376, -3.351], [-6.702, -11.288, -3.351], [-4.468, 0.0, -3.351], [-6.702, -4.912, -3.351], [-8.936, 0.0, -3.351], [-2.234, -4.912, -3.351], [-8.936, -7.841, -1.117], [-11.169, -9.564, -1.117], [-4.468, -7.841, -1.117], [-6.702, -9.564, -1.117], [-4.468, -1.464, -1.117], [-6.702, -3.188, -1.117], [-8.936, -1.464, -1.117], [-2.234, -3.188, -1.117], [-8.936, -6.376, 1.117], [-11.169, -11.288, 1.117], [-4.468, -6.376, 1.117], [-6.702, -11.288, 1.117], [-4.468, 0.0, 1.117], [-6.702, -4.912, 1.117], [-8.936, 0.0, 1.117], [-2.234, -4.912, 1.117], [-8.936, -7.841, 3.351], [-11.169, -9.564, 3.351], [-4.468, -7.841, 3.351], [-6.702, -9.564, 3.351], [-4.468, -1.464, 3.351], [-6.702, -3.188, 3.351], [-8.936, -1.464, 3.351], [-2.234, -3.188, 3.351], [-8.936, -6.376, 5.585], [-11.169, -11.288, 5.585], [-4.468, -6.376, 5.585], [-6.702, -11.288, 5.585], [-4.468, 0.0, 5.585], [-6.702, -4.912, 5.585], [-8.936, 0.0, 5.585], [-2.234, -4.912, 5.585], [-8.958, -7.532, 7.936], [-10.959, -9.415, 7.704], [-4.455, -7.928, 7.729], [-6.951, -9.36, 7.621], [-4.505, -1.616, 7.724], [-6.726, -3.344, 7.928], [-8.912, -1.513, 7.814], [-2.195, -3.256, 7.885], [-4.009, -6.143, 9.519], [-4.754, -12.298, 9.512], [-9.167, -12.563, 9.538], [-7.049, -11.119, 9.812], [-1.865, -4.871, 10.208], [-11.327, -11.151, 10.049], [-6.052, -4.74, 10.449], [-3.764, -4.109, 12.249], [-7.83, -5.862, 12.34], [-4.824, -0.983, 12.478], [-11.66, -7.58, 12.572], [-8.762, -2.743, 12.566], [-6.608, -8.76, 12.583], [-10.574, -10.615, 12.631], [-5.418, -12.2, 12.68], [-7.952, -11.306, 13.772], [-10.282, -5.053, 13.775], [-6.248, -3.428, 13.808], [-9.13, -8.207, 13.85], [-7.408, -0.275, 13.836], [-2.33, -1.809, 13.845], [-4.139, -9.823, 13.864], [-5.17, -6.561, 13.89], [-3.78, -4.202, 15.353], [-7.72, -5.798, 15.36], [-10.499, -10.594, 15.364], [-4.886, -1.013, 15.39], [-11.629, -7.41, 15.442], [-8.803, -2.642, 15.437], [-6.585, -8.969, 15.461], [-5.476, -12.189, 15.498], [-7.344, -11.059, 16.055], [-8.628, -11.698, 16.047], [-9.576, -4.714, 16.04], [-6.942, -3.728, 16.043], [-5.64, -3.111, 16.052], [-10.876, -5.329, 16.054], [-8.069, -0.537, 16.073], [-8.45, -7.906, 16.074], [-12.36, -9.5, 16.084], [-3.05, -2.119, 16.068], [-1.73, -1.543, 16.08], [-11.221, -12.706, 16.069], [-9.77, -8.49, 16.08], [-5.854, -6.883, 16.083], [-4.734, -10.101, 16.099], [-4.53, -6.301, 16.088], [-6.031, -10.582, 17.59], [-11.053, -9.001, 17.579], [-7.153, -7.376, 17.578], [-4.346, -2.62, 17.562], [-9.368, -1.041, 17.588], [-9.932, -12.186, 17.561], [-3.239, -5.795, 17.571], [-8.253, -4.223, 17.562], [-12.435, -11.388, 17.594], [-8.549, -9.792, 17.587], [-4.632, -8.19, 17.601], [-1.841, -3.425, 17.581], [-6.848, -1.824, 17.583], [-2.962, -0.234, 17.593], [-9.66, -6.6, 17.582], [-5.742, -5.001, 17.576], [-4.738, -10.078, 19.069], [-9.765, -8.479, 19.064], [-5.856, -6.876, 19.066], [-3.059, -2.109, 19.061], [-8.082, -0.519, 19.064], [-8.648, -11.671, 19.058], [-10.88, -5.291, 19.058], [-6.968, -3.702, 19.059], [-7.322, -11.104, 19.063], [-12.347, -9.512, 19.069], [-8.441, -7.91, 19.065], [-5.642, -3.136, 19.06], [-1.732, -1.548, 19.065], [-11.224, -12.705, 19.064], [-4.529, -6.314, 19.066], [-9.551, -4.73, 19.058], [-5.467, -12.183, 19.864], [-10.496, -10.589, 19.867], [-6.588, -8.986, 19.862], [-3.793, -4.21, 19.866], [-8.816, -2.622, 19.864], [-4.909, -1.025, 19.865], [-11.612, -7.396, 19.864], [-7.701, -5.799, 19.868], [-4.075, -9.79, 21.326], [-9.101, -8.194, 21.323], [-5.19, -6.6, 21.325], [-2.398, -1.822, 21.326], [-7.424, -0.229, 21.324], [-7.986, -11.383, 21.32], [-10.216, -5.012, 21.322], [-6.306, -3.414, 21.326], [-11.163, -10.877, 22.127], [-7.252, -9.275, 22.119], [-3.341, -7.686, 22.128], [-9.481, -2.91, 22.124], [-5.579, -1.311, 22.131], [-6.136, -12.472, 22.122], [-8.367, -6.092, 22.129], [-4.458, -4.499, 22.129], [-4.809, -11.909, 22.126], [-9.838, -10.309, 22.126], [-5.927, -8.709, 22.122], [-3.131, -3.938, 22.127], [-8.157, -2.342, 22.129], [-4.254, -0.742, 22.129], [-10.95, -7.121, 22.129], [-7.04, -5.525, 22.132], [-12.452, -11.393, 23.615], [-8.544, -9.78, 23.597], [-4.632, -8.193, 23.613], [-1.832, -3.432, 23.594], [-6.866, -1.821, 23.626], [-2.964, -0.214, 23.595], [-9.653, -6.609, 23.609], [-5.745, -5.009, 23.623], [-9.951, -12.184, 23.611], [-6.022, -10.584, 23.594], [-11.061, -9.0, 23.607], [-8.245, -4.213, 23.61], [-4.363, -2.623, 23.604], [-9.367, -1.026, 23.607], [-7.132, -7.39, 23.609], [-3.242, -5.818, 23.609]]}, "structure_relaxed_in_r2scan": {"lattice_angstrom": [[-8.936, 0.0, 0.0], [-4.468, -12.753, 0.0], [5.063, 0.738, 41.094]], "species": ["C", "C", "C", "C", "C", "C", "C", "C", "C", "C", "C", "C", "C", "C", "C", "C", "Sc", "Sc", "Sc", "Sc", "Sc", "Sc", "Sc", "Sc", "Sc", "Sc", "Sc", "Sc", "Sc", "Sc", "Sc", "Sc", "Te", "Zn", "Zn", "Zn", "Te", "Te", "Te", "Te", "Te", "Te", "Te", "Te", "Cd", "Cd", "Cd", "Cd", "Zn", "Te", "Zn", "Te", "Zn", "Te", "Zn", "Te", "Te", "Cd", "Te", "Cd", "Te", "Cd", "Te", "Cd", "Zn", "Te", "Zn", "Te", "Zn", "Te", "Zn", "Te", "Te", "Cd", "Te", "Cd", "Te", "Cd", "Te", "Cd", "Zn", "Te", "Zn", "Te", "Zn", "Te", "Zn", "Te", "Te", "Cd", "Te", "Cd", "Te", "Cd", "Te", "Cd", "Zn", "Te", "Zn", "Te", "Zn", "Te", "Zn", "Te", "Te", "Cd", "Te", "Cd", "Te", "Cd", "Te", "Cd", "Zn", "Zn", "Zn", "Te", "Te", "Te", "Te", "Cd", "Cd", "Te", "Te", "Te", "Te", "Zn", "Te", "Sc", "Sc", "Sc", "Sc", "Sc", "Sc", "Sc", "Sc", "Sc", "Sc", "Sc", "Sc", "Sc", "Sc", "Sc", "Sc", "C", "C", "C", "C", "C", "C", "C", "C", "C", "C", "C", "C", "C", "C", "C", "C", "Co", "Co", "Co", "Co", "Co", "Co", "Co", "Co", "Sc", "Sc", "Sc", "Sc", "Sc", "Sc", "Sc", "Sc", "C", "C", "C", "C", "C", "C", "C", "C", "C", "C", "C", "C", "C", "C", "C", "C", "Sc", "Sc", "Sc", "Sc", "Sc", "Sc", "Sc", "Sc", "Sc", "Sc", "Sc", "Sc", "Sc", "Sc", "Sc", "Sc", "C", "C", "C", "C", "C", "C", "C", "C", "C", "C", "C", "C", "C", "C", "C", "C", "Co", "Co", "Co", "Co", "Co", "Co", "Co", "Co", "Sc", "Sc", "Sc", "Sc", "Sc", "Sc", "Sc", "Sc"], "cartesian_positions_angstrom": [[-10.986, -9.439, -16.033], [-3.166, -6.259, -15.984], [-12.297, -10.012, -16.026], [-4.474, -6.817, -15.992], [-9.511, -5.242, -16.011], [-8.198, -4.681, -16.022], [-8.393, -8.441, -15.999], [-6.733, -0.456, -16.022], [-4.281, -3.099, -16.002], [-5.6, -3.65, -16.013], [-5.978, -11.038, -16.008], [-7.283, -11.603, -16.003], [-7.09, -7.874, -15.997], [-9.891, -12.636, -16.0], [-1.693, -2.045, -15.986], [-9.334, -1.457, -15.997], [-7.472, -2.57, -15.408], [-6.346, -5.782, -15.359], [-9.148, -10.541, -15.339], [-13.057, -12.1, -15.355], [-2.415, -4.148, -15.326], [-5.213, -8.924, -15.323], [-10.239, -7.344, -15.262], [-3.554, -0.963, -15.265], [-3.797, -6.604, -13.669], [-11.628, -9.658, -13.792], [-8.815, -4.955, -13.769], [-7.757, -8.243, -13.702], [-4.943, -3.404, -13.765], [-6.64, -11.277, -13.73], [-10.614, -12.954, -13.763], [-9.978, -1.696, -13.688], [-7.456, -2.596, -12.601], [-10.19, -7.314, -12.474], [-3.631, -0.964, -12.593], [-5.216, -8.982, -12.544], [-6.332, -5.906, -12.5], [-9.234, -10.685, -12.471], [-2.386, -4.179, -12.437], [-13.031, -11.806, -12.463], [-4.565, -1.33, -10.012], [-8.765, -7.65, -10.092], [-9.256, -1.408, -9.768], [-3.967, -7.742, -10.415], [-10.834, -9.478, -9.756], [-6.728, -9.726, -10.564], [-2.468, -3.1, -9.586], [-6.906, -2.813, -9.558], [-8.889, -6.354, -7.793], [-11.22, -11.347, -7.782], [-4.458, -6.58, -7.963], [-6.776, -11.066, -7.96], [-4.417, 0.091, -7.754], [-6.621, -4.969, -7.837], [-9.142, 0.112, -7.701], [-2.271, -5.066, -7.714], [-8.936, -7.841, -5.585], [-11.169, -9.564, -5.585], [-4.468, -7.841, -5.585], [-6.702, -9.564, -5.585], [-4.468, -1.464, -5.585], [-6.702, -3.188, -5.585], [-8.936, -1.464, -5.585], [-2.234, -3.188, -5.585], [-8.936, -6.376, -3.351], [-11.169, -11.288, -3.351], [-4.468, -6.376, -3.351], [-6.702, -11.288, -3.351], [-4.468, 0.0, -3.351], [-6.702, -4.912, -3.351], [-8.936, 0.0, -3.351], [-2.234, -4.912, -3.351], [-8.936, -7.841, -1.117], [-11.169, -9.564, -1.117], [-4.468, -7.841, -1.117], [-6.702, -9.564, -1.117], [-4.468, -1.464, -1.117], [-6.702, -3.188, -1.117], [-8.936, -1.464, -1.117], [-2.234, -3.188, -1.117], [-8.936, -6.376, 1.117], [-11.169, -11.288, 1.117], [-4.468, -6.376, 1.117], [-6.702, -11.288, 1.117], [-4.468, 0.0, 1.117], [-6.702, -4.912, 1.117], [-8.936, 0.0, 1.117], [-2.234, -4.912, 1.117], [-8.936, -7.841, 3.351], [-11.169, -9.564, 3.351], [-4.468, -7.841, 3.351], [-6.702, -9.564, 3.351], [-4.468, -1.464, 3.351], [-6.702, -3.188, 3.351], [-8.936, -1.464, 3.351], [-2.234, -3.188, 3.351], [-8.936, -6.376, 5.585], [-11.169, -11.288, 5.585], [-4.468, -6.376, 5.585], [-6.702, -11.288, 5.585], [-4.468, 0.0, 5.585], [-6.702, -4.912, 5.585], [-8.936, 0.0, 5.585], [-2.234, -4.912, 5.585], [-8.958, -7.546, 7.918], [-10.971, -9.423, 7.727], [-4.458, -7.926, 7.724], [-6.941, -9.364, 7.641], [-4.524, -1.617, 7.689], [-6.747, -3.347, 7.947], [-8.914, -1.498, 7.809], [-2.206, -3.23, 7.902], [-4.04, -6.102, 9.49], [-4.735, -12.281, 9.516], [-9.18, -12.534, 9.475], [-7.05, -11.135, 9.808], [-1.892, -4.856, 10.173], [-11.315, -11.134, 10.066], [-6.074, -4.722, 10.415], [-3.764, -4.13, 12.276], [-7.819, -5.854, 12.359], [-4.835, -0.992, 12.492], [-11.64, -7.563, 12.575], [-8.771, -2.751, 12.57], [-6.616, -8.77, 12.58], [-10.563, -10.644, 12.686], [-5.41, -12.213, 12.681], [-7.957, -11.342, 13.796], [-10.286, -5.067, 13.806], [-6.261, -3.428, 13.815], [-9.132, -8.217, 13.86], [-7.401, -0.283, 13.859], [-2.338, -1.796, 13.871], [-4.137, -9.814, 13.861], [-5.159, -6.585, 13.889], [-3.786, -4.216, 15.364], [-7.7, -5.802, 15.379], [-10.499, -10.601, 15.368], [-4.884, -1.016, 15.412], [-11.619, -7.418, 15.453], [-8.822, -2.652, 15.446], [-6.601, -8.976, 15.464], [-5.467, -12.19, 15.498], [-7.334, -11.094, 16.102], [-8.632, -11.671, 16.089], [-9.564, -4.749, 16.088], [-6.952, -3.69, 16.085], [-5.637, -3.133, 16.086], [-10.878, -5.301, 16.1], [-8.071, -0.528, 16.112], [-8.457, -7.903, 16.106], [-12.36, -9.514, 16.107], [-3.049, -2.11, 16.105], [-1.736, -1.548, 16.117], [-11.221, -12.727, 16.102], [-9.758, -8.492, 16.109], [-5.846, -6.882, 16.114], [-4.738, -10.077, 16.123], [-4.528, -6.322, 16.122], [-6.034, -10.588, 17.599], [-11.052, -9.009, 17.587], [-7.152, -7.39, 17.592], [-4.346, -2.64, 17.574], [-9.374, -1.038, 17.597], [-9.935, -12.18, 17.575], [-3.236, -5.796, 17.586], [-8.256, -4.225, 17.582], [-12.44, -11.391, 17.597], [-8.55, -9.796, 17.605], [-4.632, -8.198, 17.606], [-1.841, -3.424, 17.598], [-6.853, -1.826, 17.594], [-2.963, -0.238, 17.608], [-9.658, -6.607, 17.601], [-5.747, -5.011, 17.586], [-4.742, -10.07, 19.07], [-9.768, -8.475, 19.068], [-5.855, -6.879, 19.068], [-3.063, -2.104, 19.067], [-8.087, -0.507, 19.066], [-8.652, -11.664, 19.065], [-10.88, -5.284, 19.066], [-6.971, -3.693, 19.063], [-7.317, -11.116, 19.07], [-12.343, -9.521, 19.067], [-8.434, -7.921, 19.069], [-5.636, -3.149, 19.06], [-1.728, -1.553, 19.07], [-11.219, -12.712, 19.063], [-4.521, -6.329, 19.066], [-9.545, -4.738, 19.066], [-5.469, -12.189, 19.859], [-10.498, -10.593, 19.861], [-6.587, -8.996, 19.859], [-3.792, -4.216, 19.861], [-8.815, -2.623, 19.86], [-4.91, -1.03, 19.855], [-11.612, -7.404, 19.854], [-7.701, -5.809, 19.862], [-4.074, -9.795, 21.333], [-9.1, -8.201, 21.327], [-5.188, -6.605, 21.328], [-2.396, -1.826, 21.333], [-7.424, -0.231, 21.329], [-7.985, -11.388, 21.329], [-10.213, -5.013, 21.331], [-6.305, -3.419, 21.336], [-11.166, -10.869, 22.122], [-7.252, -9.273, 22.119], [-3.341, -7.677, 22.12], [-9.482, -2.897, 22.123], [-5.58, -1.302, 22.124], [-6.137, -12.462, 22.122], [-8.367, -6.081, 22.124], [-4.461, -4.492, 22.123], [-4.803, -11.913, 22.126], [-9.833, -10.312, 22.119], [-5.919, -8.718, 22.12], [-3.126, -3.94, 22.121], [-8.147, -2.346, 22.128], [-4.246, -0.751, 22.12], [-10.944, -7.126, 22.119], [-7.032, -5.534, 22.129], [-12.45, -11.398, 23.61], [-8.546, -9.788, 23.594], [-4.632, -8.189, 23.602], [-1.834, -3.431, 23.592], [-6.866, -1.817, 23.618], [-2.965, -0.221, 23.593], [-9.654, -6.609, 23.6], [-5.744, -5.028, 23.616], [-9.95, -12.185, 23.586], [-6.026, -10.588, 23.585], [-11.055, -8.998, 23.585], [-8.25, -4.212, 23.592], [-4.36, -2.625, 23.582], [-9.37, -1.028, 23.598], [-7.14, -7.397, 23.591], [-3.241, -5.818, 23.588]]}}], "notes_on_the_results": {"notes": ["in cells 1 and 2 the two interfaces together are rich in the semiconductor's anions, as the search could choose among a face's endings and add atoms; a real contact with fewer to draw on could have another barrier", "the chemical potentials given are in the middle of the range that the two crystals allow; the search could add or remove atoms at those, as if from a reservoir, and the interface energy includes what that gained; had the two crystals been their only source, with pure elements left over, the same cells would give about 1.3 J/m², or less if those elements reacted in turn", "at electron barriers under 0.16 eV the Fermi level is inside r²SCAN's own conduction band, whose electrons may hold the barrier up"]}, "run_times": ["structure search with the learned potential PET-MAD, 6 runs (190 to 250 atoms): 891 to 1,882 s each on 16 vCPUs (AMD EPYC, Intel Xeon).", "r²SCAN relaxation in our DFT code, 2 runs (230 to 239 atoms): 348 to 487 s each on 60 vCPUs (AMD EPYC).", "r²SCAN single point in our DFT code (230 atoms): 600 s on 60 vCPUs (AMD EPYC).", "r²SCAN single point in our DFT code (239 atoms): 201 s on 60 vCPUs (AMD EPYC)."]}